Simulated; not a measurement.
{"formula": "Pd2RhTe6", "space_group": "C2/m", "property": "plasma frequency and Fermi velocity", "method": {"name": "r²SCAN+rVV10", "program": "The DFT code and BoltzTraP2 26.3.1", "known_error": "In our tests on 28 metals, its plasma frequencies missed the measured ones by 13% in the median and were mostly too high, most of all in the magnets Fe and FeSn, at 1.7 and 2.6 times the measured."}, "notes": ["BoltzTraP2 interpolated the bands from 728 irreducible k-points. The sums over the Fermi surface are at 300 K, without spin–orbit coupling. The plasma frequency is Drude's, unscreened. All electrons are taken to have one mean free path λ, which isn't calculated. Correlations that make electrons heavier are left out."], "values": {"plasma_frequency_eV": 3.09, "rms_fermi_velocity_1e5_m_per_s": 4.7, "resistivity_times_mean_free_path_1e-16_ohm_m2": 25.9, "lowest_plasma_frequency_eV": 2.77, "highest_plasma_frequency_eV": 3.31, "resistivity_times_mean_free_path_along_best_axis_1e-16_ohm_m2": 22.4, "resistivity_times_mean_free_path_along_worst_axis_1e-16_ohm_m2": 31.7}, "structure": {"cell": {"a": 20.534, "b": 4.044, "c": 5.322, "beta": 90.86}, "sites": [["Pd", "4i", 0.3396, 0, 0.508], ["Rh", "2a", 0, 0, 0], ["Te", "4i", 0.1201, 0, 0.1933], ["Te", "4i", 0.2173, 0, 0.7561], ["Te", "4i", 0.4584, 0, 0.2796]], "relaxed_in": "r²SCAN+rVV10", "starting_structure": "a calculated one from the Open Quantum Materials Database"}, "ground_state": {"method": "r²SCAN+rVV10", "program": "dft", "energy_above_hull_meV_per_atom": 20, "magnetic_order": "none"}, "notes_on_the_results": {"notes": ["The plasma frequency is 3.31 eV along b, 3.16 at 15° from the normal to the ab plane and 2.77 at 15° from a, with a root mean square of 3.09. On their own k-mesh, these sums have 0.40 states per eV and atom at the Fermi level.", "The resistivity times λ is 22.4 × 10⁻¹⁶ Ω m² along b, 25.1 at 4° from the normal to the ab plane and 31.7 at 4° from a, with a harmonic mean of 25.9.", "The remaining notes are on the crystal's structure and ground state.", "The crystal lies 20 meV per atom above another structure of this formula, one built by analogy with a form of Pd₂AuTe₆, in space group P-31m."]}, "run_times": {"this_property": ["r²SCAN+rVV10 single point with band energies, 5 runs (9 atoms, 200 k-points): from 9 s (bands at 112 k-points) to 28 s (bands at 728 k-points) on 16 vCPUs (AMD EPYC), summing to 1.7 min.", "BoltzTraP2, band interpolation and Boltzmann transport, 3 runs (9 atoms, 4 bands): from 3 s (112 irreducible k-points) to 5 s (728 irreducible k-points) on 4 vCPUs (AMD EPYC), summing to 11 s.", "Together these used 28 vCPU-minutes."]}}